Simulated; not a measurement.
{"fragment": "CH3CHCH2", "formula": "C3H6", "face": "RhAl(110)", "about": "Part of a network of reactions for the thermal atomic layer deposition of RhAl on itself. The slab was cut from the crystal at rev-vdW-DF2's lattice (a = 2.990 Å), and is 6.4 Å thick, with its lowest 50% of atoms held and Al and Rh outermost. In rev-vdW-DF2 it had the lowest surface energy of 8 endings of 5 low-index faces that aren't polar, each in its smallest cell, at chemical potentials midway between those of the film's equilibria with its two neighbouring solids. In rev-vdW-DF2's tests of this slab with Cl, CO and an adatom, a finer k-mesh than the energies' moved an energy of adsorption by up to 0.04 eV (2.3%), a wider cell (where the site was the same) by 0.009 eV (0.5%), and more held layers by 0.06 eV (3.7%), where the percentages are of those energies' mean size.", "method": "Plane-wave PAW DFT. rev-vdW-DF2 made the structures and vibrations, from starts that learned potentials proposed, and r²SCAN+rVV10, optB88-vdW and RPBE are single points on those structures. optB88-vdW is close kin to rev-vdW-DF2, so their agreement shows little, and RPBE has no dispersion, so it binds large fragments too weakly. A star marks what is adsorbed. Each fragment is alone in its cell on a clean face, where a film that grows is crowded and rough. Energies are electronic, with no zero-point energy unless they say so. The slab is Al32Rh32, with its lowest 32 atoms held, in a cell of 1.01 nm² by 22.5 Å, with a dipole correction. Its k-mesh is 2×2 shifted for structures and 3×3 for energies, which are extrapolated from a Gaussian smearing of 0.2 eV. Each energy had a search for lower electronic states. rev-vdW-DF2's also tested for a magnet, and the other methods have spin only where it found one. Free molecules and solids were relaxed in rev-vdW-DF2 too, in cells and meshes of their own, and each method has one cutoff for them and the slab. Atoms count as bonded within 1.22 times the sum of their covalent radii plus 0.1 Å, and hollows of different stacking aren't told apart. Wavenumbers are with the slab held still, so by the reduced mass the stretch of a bond to one of its atoms is too low, by up to about half where that atom is much the lighter.", "search": "The learned potential PET-MAD relaxed 112 starts, which were made by docking it at random sites. It then tried 64 changes to the lowest. Another learned potential relaxed 144 more starts. DFT relaxed 5 of the proposed structures.", "known_errors": ["Against 9 binding energies of H, O and small molecules on Ru, Rh and Ir, derived from measurements, the mean absolute error was 0.33 eV (29% of the mean size) in rev-vdW-DF2, 0.49 (43%) in r²SCAN+rVV10, 0.33 (29%) in optB88-vdW and 0.29 (25%) in RPBE. In rev-vdW-DF2, all of them were too strong. RPBE's error is mostly that of NH₃ and two alkanes, which it binds too weakly or not at all. In rev-vdW-DF2, 7 differences between them of over 0.2 eV (0.61 on average) were 25% off, and 100% had the right sign. So rev-vdW-DF2 missed our pass mark (0.2 eV and 25%, with differences under 50% off and 85% right in sign). Trends between faces are barely tested. No measured case had a halogen, a precursor or a large ligand, or was on Mo or a compound.", "A random 75 early fragments were searched again, about three times as hard and from another seed. In rev-vdW-DF2 that found a state over 0.1 eV lower (3% of a mean formation energy) in 6 of them, by at most 0.8 eV. The larger ones among them had had about 50 to 65 starts on PET-MAD, where later ones have 112."], "adsorption_energy_eV": {"reaction": "CH3CHCH2(g) → CH3CHCH2*", "rev-vdW-DF2": -1.03, "r²SCAN+rVV10": -1.19, "optB88-vdW": -0.98, "RPBE": -0.2, "range": "0.99 eV, 116% of their mean size (0.21 eV without RPBE)", "signs": "agree"}, "formation_energy_eV": {"reaction": "3 CH4(g) → CH3CHCH2* + 3 H2(g)", "rev-vdW-DF2": 1.8, "r²SCAN+rVV10": 1.97, "optB88-vdW": 1.82, "RPBE": 2.83, "range": "1.03 eV, 49% of their mean size (0.17 eV without RPBE)", "signs": "agree"}, "desorption": {"about": "Whole, by detailed balance with an ideal gas, assuming that every collision sticks with no barrier, on 15 sites a nm². It may react sooner. The adsorbate's atoms vibrate harmonically on a rigid slab, with imaginary modes and those under 50 cm⁻¹ raised to that, which understates the entropy of what is loosely bound.", "°C": [200, 300, 400], "rev-vdW-DF2_zero_point_change_on_adsorbing_eV": 0.04, "free_energy_of_adsorption_at_10_Pa_eV": {"rev-vdW-DF2": [0.26, 0.52, 0.77], "r²SCAN+rVV10": [0.1, 0.35, 0.61], "optB88-vdW": [0.31, 0.57, 0.82]}, "log10_rate_constant_per_s": {"rev-vdW-DF2": [6.9, 8.6, 9.8], "r²SCAN+rVV10": [5.1, 7.2, 8.6], "optB88-vdW": [7.4, 9.0, 10.2], "range": [2.3, 1.8, 1.6]}, "unbound_at_this_structure_or_too_weakly_bound_for_a_rate_in": ["RPBE"]}, "in_rev-vdW-DF2": {"bonded": "C to 1 Rh (×2)", "bonds_to_the_slab_Å": {"C1–Rh(s)": [2.24], "C4–Rh(s)": [2.29]}, "own_bonds_Å": {"C1–H2": 1.09, "C1–H3": 1.09, "C1–C4": 1.41, "C4–H5": 1.1, "C4–C6": 1.51, "C6–H7": 1.1, "C6–H8": 1.1, "C6–H9": 1.1}, "bader_charge_e": -0.14, "bader_charges_e": {"C1": -0.15, "H2": 0.02, "H3": 0.03, "C4": -0.09, "H5": 0.03, "C6": 0.02, "H7": -0.01, "H8": 0.01, "H9": 0.01}, "work_function_eV": {"clean": 5.05, "with_it": 4.45}, "d_band_centre_of_the_bonded_atoms_when_clean_eV": -1.61, "largest_move_of_a_slab_atom_Å": 0.23, "wavenumbers_cm-1": "31 83 92 197 252 294 391 425 758 873 886 945 951 1013 1146 1218 1351 1364 1420 1427 1472 2903 2961 2979 2996 3007 3073", "poses_and_their_eV_above_it_on_the_structures_mesh": [["C to 1 Rh (×2)", 0.0], ["C to 1 Rh (×2)", 0.02]], "structure_Å": "C1 0.00 0.00 2.15; H2 1.08 -0.09 2.33; H3 -0.58 -0.88 2.45; C4 -0.62 1.26 2.24; H5 0.05 2.12 2.38; C6 -1.97 1.41 2.90; H7 -2.61 0.53 2.73; H8 -1.82 1.51 3.99; H9 -2.53 2.30 2.56; Rh(s) -0.42 0.66 0.05"}, "run_times": ["a search for a fragment's poses with the learned potential PET-MAD (73 atoms): 223 s on 16 vCPUs (AMD EPYC).", "relaxations with a learned potential, and not DFT (73 atoms): 23 s on one shared H100.", "rev-vdW-DF2 relaxation of a slab, 6 runs (64 to 73 atoms): 21 to 93 s each on 16 vCPUs (AMD EPYC).", "rev-vdW-DF2 single point on a slab, with a search for lower electronic states, 3 runs (64 to 73 atoms): 12 to 226 s each on 16 vCPUs (AMD EPYC).", "r²SCAN+rVV10 single point on a slab, with a search for lower electronic states, 2 runs (64 to 73 atoms): 55 to 95 s each on 16 vCPUs (AMD EPYC).", "optB88-vdW single point on a slab, with a search for lower electronic states, 2 runs (64 to 73 atoms): 19 to 28 s each on 16 vCPUs (AMD EPYC).", "RPBE single point on a slab, with a search for lower electronic states, 2 runs (64 to 73 atoms): 16 to 23 s each on 16 vCPUs (AMD EPYC).", "rev-vdW-DF2 force constants of an adsorbate by finite differences in the DFT code, 2 runs (73 atoms): 194 to 231 s each on 16 vCPUs (AMD EPYC)."]}